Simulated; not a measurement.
{"formula": "Li2AgBr2Cl", "space_group": "Cmc2_1", "property": "relaxed structure and formation energy", "method": {"name": "r²SCAN+rVV10", "program": "dft"}, "notes": ["A learned potential took the relaxation's first steps, and DFT finished it. No distortion of lower symmetry was looked for, except any that an order of spins or orbitals brings, so the crystal may be unstable against one.", "The hull is built from a list of measured and predicted phases of these elements, in the same method. Most of those were relaxed by a learned potential and then loosely by DFT, which in a few left the potential's cell as it was.", "In our tests the cohesive energies of 22 transition metals missed by 0.4 eV per atom on average, and a compound carries its elements' errors in proportion.", "The formation energy is relative to bcc Li, fcc Ag, solid Br₂ and Cl₂ molecules.", "Our list of phases has no other structure of this formula, so none was compared.", "r²SCAN+rVV10 puts Cu's and Ag's filled d levels too high, so such a compound's gap is typically 1 to 2 eV too narrow, and can close."], "values": {"formation_energy_eV_per_atom": -1.372, "energy_above_hull_meV_per_atom": 61, "cohesive_energy_eV_per_atom": 3.15, "band_gap_eV": 3.62, "gap_is_direct": true, "least_direct_gap_eV": 3.62, "density_g_per_cm3": 3.57, "volume_Å3_per_atom": 24.57, "magnetic_order": "none", "dimensions_of_bonding": 3, "is_polar": true, "nearest_neighbours_Å": {"Li–Cl": 2.33, "Li–Br": 2.5, "Ag–Cl": 2.6}, "neighbours": {"Li": "1 Cl at 2.33 Å and 3 Br (1 at 2.50 and 2 at 2.51 Å) [LiClBr₃ tetrahedron, angles 106 to 113°]", "Ag": "2 Cl at 2.60 Å and 2 Br at 2.68 Å [AgCl₂Br₂ tetrahedron]", "Br": "3 Li (1 at 2.50 and 2 at 2.51 Å) and 1 Ag at 2.68 Å", "Cl": "2 Li at 2.33 Å (116° apart) and 2 Ag at 2.60 Å"}, "shortest_distances_of_other_pairs_Å": {"Li–Ag": 3.96, "Li–Li": 3.96}, "lowest_mixture_of_other_formulas": [{"formula": "AgBr", "space_group": "Fm-3m", "share_of_atoms": 0.333, "formation_energy_eV_per_atom": -0.436, "structure_is_from": "the Materials Project"}, {"formula": "LiBr", "space_group": "Fm-3m", "share_of_atoms": 0.333, "formation_energy_eV_per_atom": -1.736, "structure_is_from": "the Materials Project"}, {"formula": "LiCl", "space_group": "Fm-3m", "share_of_atoms": 0.333, "formation_energy_eV_per_atom": -2.126, "structure_is_from": "the Materials Project"}], "energy_above_that_mixture_meV_per_atom": 61}, "structure": {"cell": {"a": 12.265, "b": 7.172, "c": 6.703}, "sites": [["Li", "8b", 0.1614, 0.1735, 0], ["Ag", "4a", 0, 0.3322, 0.4819], ["Br", "8b", 0.1752, 0.1543, 0.6274], ["Cl", "4a", 0, 0.321, 0.0939]], "relaxed_in": "r²SCAN+rVV10", "before_relaxation": {"source": "a calculated one from the Alexandria database", "space_group": "Cmc2_1", "cell": {"a": 12.545, "b": 7.279, "c": 6.829}, "sites": [["Li", "8b", 0.1607, 0.1747, 0], ["Ag", "4a", 0, 0.3284, 0.4851], ["Br", "8b", 0.175, 0.1551, 0.6269], ["Cl", "4a", 0, 0.3226, 0.0975]]}}, "notes_on_the_results": {"notes": ["Through its 3 Br and 1 Cl, Li shares corners with 7 Li (Li–Cl/Br–Li 112 to 116°) and 5 Ag. Through its 2 Br and 2 Cl, Ag shares corners with 10 Li and 2 Ag (Ag–Cl–Ag 105°).", "No moments survive from a start with parallel spins.", "The band gap is direct, at Γ."], "on_the_method": {"known_error": "On compounds with a large volume per atom in our tests, it missed measured formation enthalpies by 0.06 eV per atom and volumes by 1.7% on average. Its competing phases and elements may have used any of our builds. Put on one zero, their energies agreed within 0.13 meV per atom in nine of ten, but about one magnetic run in fifty ended in another state."}}, "run_times": {"relaxation_and_ground_state": ["The learned potential PET-MAD, first guess at the structure, which DFT may not use (12 atoms): 12 s on 4 vCPUs (AMD EPYC).", "r²SCAN+rVV10 single point, 2 runs (12 atoms): 22 s (36 k-points, spin-polarised) and 23 s (128 k-points) on 4 vCPUs (Intel Xeon).", "r²SCAN+rVV10 relaxation (12 atoms, 36 k-points, 5 steps): 21 s on 4 vCPUs (Intel Xeon).", "r²SCAN+rVV10 single point with band energies (12 atoms, 36 k-points, bands at 57 k-points): 8 s on 16 vCPUs (AMD EPYC).", "r²SCAN+rVV10 single point with band energies (12 atoms, 36 k-points, bands at 4 k-points): 18 s on 4 vCPUs (Intel Xeon).", "Together these used 8.5 vCPU-minutes."]}}